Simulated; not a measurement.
{"formula": "RhPtCu6", "space_group": "P4/mmm", "property": "Bader charges", "method": {"name": "r²SCAN, with Bader's analysis of the density", "program": "our DFT code", "known_error": "In our tests on over 100 crystals, our DFT code's and VASP's mean charges of an element differed by 0.01 e in the median, and by about 0.3 e at most, in perchlorates, where our DFT code's match a calculation with all the electrons."}, "notes": ["Sites are numbered by element in the order of the structure's list, and are given only where an element's atoms differ by 0.05 e or more.", "A Bader charge is not an oxidation state: in a salt it's usually smaller, and in an alloy it also counts how the atoms share the space.", "Our own script averages the atoms' charges, and gives any maximum of the density on a bond between two like atoms of a non-metal or metalloid to those atoms.", "Electrons between the atoms, as in an electride, count as an atom's unless the density has a maximum there.", "The values leave out spin–orbit coupling."], "values": {"mean_charges_e": {"Rh": -0.37, "Pt": -0.69, "Cu": 0.18}, "charges_of_unlike_sites_e": {"Cu1": 0.12, "Cu2": 0.24, "Cu3": 0.18}, "mean_basin_volumes_Å3": {"Rh": 15.6, "Pt": 17.6, "Cu": 10.9}}, "structure": {"cell": {"a": 3.669, "c": 7.318}, "sites": [["Rh", "1a", 0, 0, 0], ["Pt", "1b", 0, 0, 0.5], ["Cu", "1c", 0.5, 0.5, 0], ["Cu", "1d", 0.5, 0.5, 0.5], ["Cu", "4i", 0, 0.5, 0.2477]], "relaxed_in": "r²SCAN", "starting_structure": "a calculated one from the Alexandria database"}, "ground_state": {"method": "r²SCAN", "program": "our DFT code", "energy_above_hull_meV_per_atom": 31, "magnetic_order": "none"}, "run_times": {"this_property": ["Our DFT code, r²SCAN single point with Bader charges (8 atoms, 968 k-points): 69 s on 4 vCPUs (Intel Xeon)."]}}